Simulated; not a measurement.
{"formula": "Sc2Co5GaSi2", "space_group": "P4/mbm", "property": "plasma frequency and Fermi velocity", "method": {"name": "r²SCAN", "program": "The DFT code and BoltzTraP2 26.3.1", "known_error": "In our tests on 28 metals, its plasma frequencies missed the measured ones by 13% in the median and were mostly too high, most of all in the magnets Fe and FeSn, at 1.7 and 2.6 times the measured."}, "notes": ["BoltzTraP2 interpolated the bands from 352 irreducible k-points. The sums over the Fermi surface are at 300 K, without spin–orbit coupling. The plasma frequency is Drude's, unscreened. All electrons are taken to have one mean free path λ, which isn't calculated. Correlations that make electrons heavier are left out.", "These are the figures of the magnetic order that is given, and can change much with that order.", "The remaining notes are on the crystal's structure and ground state.", "r²SCAN puts the magnetic metals Cr, Fe and Co too low in energy beside many of their compounds, so one that has been made can seem unstable, most of all where that element is among its competing phases.", "r²SCAN can give a metal moments that are too large, or that the real one lacks, and can choose the wrong order."], "caution": "Some of these results are doubtful; see the notes after them.", "values": {"plasma_frequency_eV": 2.76, "rms_fermi_velocity_1e5_m_per_s": 3.03, "resistivity_times_mean_free_path_1e-16_ohm_m2": 22.1, "lowest_plasma_frequency_eV": 1.16, "highest_plasma_frequency_eV": 4.48, "resistivity_times_mean_free_path_along_best_axis_1e-16_ohm_m2": 9.14, "resistivity_times_mean_free_path_along_worst_axis_1e-16_ohm_m2": 75.8}, "structure": {"cell": {"a": 9.106, "c": 3.172}, "sites": [["Sc", "4g", 0.1752, 0.6752, 0], ["Co", "2c", 0, 0.5, 0.5], ["Co", "8j", 0.065, 0.2096, 0.5], ["Ga", "2a", 0, 0, 0], ["Si", "4g", 0.3786, 0.8786, 0]], "relaxed_in": "r²SCAN", "starting_structure": "a calculated one from the Alexandria database"}, "ground_state": {"method": "r²SCAN", "program": "dft", "energy_above_hull_meV_per_atom": 99, "magnetic_order": "antiferromagnetic", "kind_of_order_is_decided_in_this_method": false}, "notes_on_the_results": {"notes": ["The plasma frequency is 1.16 eV in the ab plane and 4.48 along c, with a root mean square of 2.76. On their own k-mesh, these sums have 0.42 states per eV and atom at the Fermi level.", "The resistivity times λ is 75.8 × 10⁻¹⁶ Ω m² in the ab plane and 9.14 along c, with a harmonic mean of 22.1.", "Its free electrons move almost only along one direction. Such a metal often opens a gap by a Peierls distortion, which needs a larger cell or less symmetry than the relaxation allows.", "The remaining notes are on the crystal's structure and ground state.", "The magnetic order is undecided, since the lowest states are too close to rank with confidence.", "Against the structure on which the magnetic orders were first compared, the lowest one's relaxation strains the crystal by up to 2.7%."]}, "run_times": {"this_property": ["r²SCAN single point with band energies, 5 runs (20 atoms, 324 k-points, spin-polarised): from 84 s (bands at 65 k-points) to 3.7 min (bands at 320 k-points) on 16 vCPUs (Intel Xeon), summing to 11 min.", "BoltzTraP2, band interpolation and Boltzmann transport, 3 runs (20 atoms, 16 bands): from 3 s (65 irreducible k-points) to 5 s (144 irreducible k-points) on 4 vCPUs (AMD EPYC), summing to 12 s.", "Together these used 2.9 vCPU-hours."]}}